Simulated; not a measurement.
{"formula": "KBN2H6", "space_group": "P2_1", "property": "Bader charges", "method": {"name": "r²SCAN+rVV10, with Bader's analysis of the density", "program": "our DFT code", "known_error": "In our tests on over 100 crystals, our DFT code's and VASP's mean charges of an element differed by 0.01 e in the median, and by about 0.3 e at most, in perchlorates, where our DFT code's match a calculation with all the electrons."}, "notes": ["Sites are numbered by element in the order of the structure's list, and are given only where an element's atoms differ by 0.05 e or more.", "A Bader charge is not an oxidation state: in a salt it's usually smaller, and in an alloy it also counts how the atoms share the space.", "Our own script averages the atoms' charges, and gives any maximum of the density on a bond between two like atoms of a non-metal or metalloid to those atoms.", "The remaining notes are on the crystal's structure and ground state.", "The gap in r²SCAN+rVV10 is typically 20 to 30% too narrow, by our tests."], "caution": "The crystal's structure or ground state is in some doubt; see the notes after the results.", "values": {"mean_charges_e": {"K": 0.86, "B": 1.94, "N": -0.94, "H": -0.15}, "charges_of_unlike_sites_e": {"N1": -0.8, "N2": -1.09, "H1": 0.36, "H2": 0.37, "H3": 0.34, "H4": -0.66, "H5": -0.66, "H6": -0.66}, "mean_basin_volumes_Å3": {"K": 19.8, "B": 2.9, "N": 13.7, "H": 6.9}}, "structure": {"cell": {"a": 5.607, "b": 6.34, "c": 5.451, "beta": 109.53}, "sites": [["K", "2a", 0.23, 0, 0.1297], ["B", "2a", 0.3913, 0.5028, 0.2089], ["N", "2a", 0.0598, 0.6345, 0.3695], ["N", "2a", 0.1866, 0.446, 0.3259], ["H", "2a", 0.1036, 0.0911, 0.6015], ["H", "2a", 0.1679, 0.7065, 0.5377], ["H", "2a", 0.26, 0.3681, 0.4984], ["H", "2a", 0.2959, 0.5616, -0.0193], ["H", "2a", 0.4743, 0.8484, 0.7847], ["H", "2a", 0.4688, 0.1484, 0.6714]], "relaxed_in": "r²SCAN+rVV10", "starting_structure": "a calculated one from the Materials Cloud three-dimensional crystals database, as copied in the data set Massive Atomic Diversity"}, "ground_state": {"method": "r²SCAN+rVV10", "program": "our DFT code", "energy_above_hull_meV_per_atom": 211, "magnetic_order": "none"}, "notes_on_the_results": {"notes": ["The remaining notes are on the crystal's structure and ground state.", "The crystal's relaxation moved far from the starting structure.", "The crystal's strongest bonds, judged by their lengths, formed layers before its relaxation, and now form a three-dimensional network."]}, "run_times": {"this_property": ["Our DFT code, r²SCAN+rVV10 single point with Bader charges (20 atoms, 192 k-points): 13 s on 16 vCPUs (AMD EPYC)."]}}